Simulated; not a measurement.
{"formula": "NaMnP2O7", "space_group": "P2_1", "property": "magnetic ordering temperature, exchange couplings and magnons", "method": {"name": "r²SCAN+U (U = 1.7 eV on Mn) fit to collinear orders' energies, with a classical Monte Carlo", "program": "The DFT code and UppASD 6.0.2", "known_error": "On oxides and fluorides with a U it was mostly too low, and came within a quarter of the measured ordering temperature for 7 of 9 in our first test but only 1 of 11 in a second, where it gave 0.1 to 2 times the measured one, and it was far too high for a ferromagnetic iodide."}, "notes": ["The couplings are from the energies of collinear orders, with the relaxed crystal held. 17 runs were made, in cells of up to 44 atoms. The k-meshes have 24 to 40 points.", "The Curie–Weiss temperature is much rougher than an ordering temperature, and can have the wrong sign where couplings compete.", "A coupling's neighbours are the number of such pairs that an atom of its first site has, on average.", "With the same couplings, quantum spins S would have mean-field and Curie–Weiss temperatures (S + 1)/S times as large as these classical ones.", "With a U the couplings and magnons may still be too strong. Classical spins order too low, which can hide that in the temperature.", "The remaining notes are on the crystal's structure and ground state.", "In our tests on oxides, the gap in r²SCAN with a U missed measured ones by 0.5 eV on average, and was about as often too wide as too narrow.", "r²SCAN+U can choose the wrong magnetic order, or give one to a crystal that really has none."], "structure": {"cell": {"a": 4.744, "b": 8.209, "c": 7.227, "beta": 109.67}, "sites": [["Na", "2a", 0.01, 0, 0.2465], ["Mn", "2a", 0.0101, 0.4201, 0.2293], ["P", "2a", 0.4036, 0.2275, 0.0149], ["P", "2a", 0.403, 0.1456, 0.6181], ["O", "2a", 0.2228, 0.3695, 0.0519], ["O", "2a", 0.215, 0.9912, 0.6076], ["O", "2a", 0.2647, 0.6062, 0.3255], ["O", "2a", 0.2633, 0.7377, 0.8661], ["O", "2a", 0.2802, 0.0612, 0.0271], ["O", "2a", 0.2882, 0.2411, 0.4313], ["O", "2a", 0.3652, 0.2632, 0.7866]], "relaxed_in": "r²SCAN+U (U = 1.7 eV on Mn)", "starting_structure": "a calculated one from the Open Quantum Materials Database"}, "values": {"curie_temperature_K": 24, "mean_field_temperature_K": 33, "curie_weiss_temperature_K": 33, "model_keeps_the_order": true, "magnon_bandwidth_meV": 7.5, "spin_wave_stiffness_meV_Å2": 19, "exchange_stiffness_pJ_per_m": 0.23, "mean_spins_with_what_they_induce_μB": {"Mn": 4.0}, "chief_couplings": [{"pair": "Mn–Mn", "distance_Å": 4.74, "neighbours": 2, "J_meV": 0.46}, {"pair": "Mn–Mn", "distance_Å": 5.26, "neighbours": 2, "J_meV": -0.09}, {"pair": "Mn–Mn", "distance_Å": 5.69, "neighbours": 2, "J_meV": 0.89}, {"pair": "Mn–Mn", "distance_Å": 6.36, "neighbours": 2, "J_meV": 1.88}, {"pair": "Mn–Mn", "distance_Å": 6.44, "neighbours": 2, "J_meV": 1.03}, {"pair": "Mn–Mn", "distance_Å": 7.23, "neighbours": 2, "J_meV": 0.03}]}, "ground_state": {"method": "r²SCAN+U", "program": "dft", "energy_above_hull_meV_per_atom": 0, "magnetic_order": "ferromagnetic"}, "notes_on_the_results": {"notes": ["They are fitted to E = −Σ J e·e over pairs of unit vectors, so a positive J favours parallel spins. There are 7 couplings, out to 7.2 Å, which take in those of longer bonds. Of the couplings, 1 is too small to tell from none, and taken as none. The fit misses the energies by 0.02 meV per spin, where those energies span 7.4 meV per spin.", "All of one atom's couplings add up to: Mn +8.41 meV.", "In the model this order is stable against every small turn, so no spiral, canting or other order lies lower.", "The magnons are from linear spin-wave theory without anisotropy. Their stiffness is the geometric mean of three principal values that run from 6.1 to 38 meV Å²."]}, "run_times": {"this_property": ["r²SCAN+U single point, 16 runs (spin-polarised): from 12 s to 37 s (both of those: 44 atoms, 24 k-points) on 16 vCPUs, summing to 5.8 min.", "r²SCAN+U single point (22 atoms, 40 k-points, spin-polarised): 46 s on 4 vCPUs (Intel Xeon).", "UppASD, classical Heisenberg Monte Carlo temperature scan with the model's ground state and spin waves (2 spins and 12 couplings per cell, supercells of some thousands of spins): 14 s on 16 vCPUs (Intel Xeon).", "Together these used 1.7 vCPU-hours."]}}